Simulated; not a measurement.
{"formula": "Pt2Cu3", "space_group": "C2/m", "property": "electric field gradients and quadrupole couplings", "method": {"name": "r²SCAN", "program": "dft", "known_error": "These runs use's own PAW data, which differ from the ground state's."}, "notes": ["The gradients are for atoms at rest. Vzz is the tensor's principal value of largest size. A coupling is the size of eQVzz/h, for the isotope's tabulated quadrupole moment Q (Stone, IAEA, INDC(NDS)-0833, 2021). A site's number counts its element's sites in the structure's order.", "Spin–orbit coupling is left out, which can move the gradients at and beside Pt. In our tests it moved some heavy elements' by next to nothing, and Bi's in Bi₂Se₃ by over half.", "We haven't compared a gradient at Pt with measurement, so the known error doesn't cover it."], "caution": "Some of these results are doubtful; see the notes after them.", "values": {"sites": {"Pt": {"Vzz_1e21_V_per_m2": -3.87, "asymmetry": 0.58, "Vzz_axis": "at 46° to its shortest bond (to Cu)"}, "Cu1": {"Vzz_1e21_V_per_m2": 2.8, "asymmetry": 0.21, "isotope": "63Cu", "quadrupole_coupling_size_MHz": 14.9, "highest_NQR_line_MHz": 7.51}, "Cu2": {"Vzz_1e21_V_per_m2": 1.06, "asymmetry": 0.31, "isotope": "63Cu", "quadrupole_coupling_size_MHz": 5.66, "highest_NQR_line_MHz": 2.88}}}, "structure": {"cell": {"a": 8.269, "b": 3.785, "c": 5.864, "beta": 134.13}, "sites": [["Pt", "4i", 0.4077, 0, 0.2019], ["Cu", "2a", 0, 0, 0], ["Cu", "4i", 0.1982, 0, 0.5971]], "relaxed_in": "r²SCAN", "starting_structure": "a calculated one from the Alexandria database"}, "ground_state": {"method": "r²SCAN", "program": "dft", "energy_above_hull_meV_per_atom": 37, "magnetic_order": "none"}, "notes_on_the_results": {"notes": ["By Löwdin's projections in the DFT code, Pt's d orbitals hold 9.20 electrons, and dxy + dx²−y² − (dxz + dyz)/2 − dz² is +0.02, with z along the axis of Vzz. These counts move charge from anions to cations, so they compare only between sites with like neighbours, and to about 0.03 electron. A positive imbalance makes Vzz more positive, but uneven p orbitals, which aren't counted, often outweigh it.", "The gradient at Pt is what is left of large parts that cancel.", "At Cu1 and Cu2, a coarser mesh of k-points may change the gradient by up to a quarter, or by 0.04 × 10²¹ V/m² where it is small."]}, "run_times": {"this_property": ["r²SCAN single point with electric field gradients (5 atoms, 6,000 k-points): 46 s on 16 vCPUs (Intel Xeon).", "r²SCAN single point with electric field gradients on a coarser k-mesh as a check (5 atoms, 2,916 k-points): 43 s on 4 vCPUs (Intel Xeon).", "r²SCAN single point (5 atoms, 1,296 k-points): 51 s on 4 vCPUs (Intel Xeon).", "Together these used 19 vCPU-minutes."]}}